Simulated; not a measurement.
{"formula": "MgAs2", "space_group": "I4_122", "property": "pair of antisites", "of": {"defect": "As and Mg on each other's sites", "charge": 0}, "method": {"name": "r²SCAN supercell, relaxed in a fixed cell", "program": "dft", "known_error": "It wasn't checked against measurement; in our tests larger cells changed it by up to 0.52 eV, and may change it by more where the two atoms aren't neighbours or leave their sites."}, "notes": ["Two nearby atoms of unlike elements, from among As and Mg, were exchanged in a supercell of 72 atoms that repeats every 11.2 Å, and all atoms were relaxed in the fixed cell.", "Only the neutral defect was calculated, though in a crystal with a gap a charged one may cost less.", "The remaining notes are on the crystal's structure and ground state.", "The gap in r²SCAN is typically 20 to 30% too narrow, by our tests."], "caution": "The crystal's structure or ground state is in some doubt; see the notes after the results.", "values": {"energy_to_exchange_two_nearby_atoms_eV": 2.66}, "structure": {"cell": {"a": 7.945, "c": 4.602}, "sites": [["Mg", "4a", 0, 0, 0], ["As", "8f", 0.4432, 0.25, 0.125]], "relaxed_in": "r²SCAN", "starting_structure": "a calculated one from the Alexandria database"}, "ground_state": {"method": "r²SCAN", "program": "dft", "energy_above_hull_meV_per_atom": 46, "magnetic_order": "none"}, "notes_on_the_results": {"notes": ["The pair is As–Mg (2.67 Å), whose exchange takes 2.66 eV.", "The mean distance to the atoms that were nearest to each site goes from 2.56 to 2.85 Å with Mg on As's site (3 As and 1 Mg, which end at 2.57 to 3.66 Å) and from 2.67 to 2.62 Å with As on Mg's site (1 Mg and 3 As, which end at 2.50 to 2.87 Å). Those atoms are each site's nearest before the swap, and needn't be so afterwards. The distances that shorten by 0.4 Å or more, to under 3.6 Å, are 1 As–Mg from 3.84 to 3.04 Å, 1 Mg–Mg from 4.08 to 3.35 Å, 1 As–Mg from 4.14 to 3.12 Å and 1 As–Mg from 4.08 to 3.32 Å. In all, 1 As and 1 Mg move by 0.8 to 1.0 Å.", "The crystal's gap in r²SCAN is 1.18 eV, and the swap leaves no level deep in it, and no free electrons or holes. Its filled levels lie up to about 0.3 eV above the valence band.", "A learned potential (PET-OMat) gave DFT its first guess, and found no other low minimum by pushing the atoms around this pair, leaving aside any in which it goes back.", "The remaining notes are on the crystal's structure and ground state.", "Only estimates put some other structures of this formula higher, so one may still be lower. They rest on stored DFT results in the DFT code's r²SCAN+rVV10, shifted by a fit to the scale of the DFT code's r²SCAN. Only the shift depends on structures that a learned potential relaxed."]}, "run_times": {"this_property": ["The learned potential PET-OMat, relaxations of a supercell with an antisite pair (72 atoms, 1 defect position): 39 s on 16 vCPUs (Intel Xeon).", "r²SCAN relaxation in a fixed cell, 2 runs (72 atoms, 4 k-points): 66 s (5 steps) and 87 s (8 steps) on 16 vCPUs (Intel Xeon).", "r²SCAN single point, 3 runs (72 atoms): from 88 s (8 k-points) to 97 s (4 k-points, spin-polarised) on 16 vCPUs (Intel Xeon), summing to 4.6 min.", "r²SCAN single point, 2 runs (6 atoms): 7 s (48 k-points) and 8 s (96 k-points) on 4 vCPUs (Intel Xeon).", "Together these used 2.1 vCPU-hours.", "Its runs, timed or not, include those on the perfect crystal."]}}